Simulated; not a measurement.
{"formula": "Co2ZrAl", "space_group": "Fm-3m", "property": "phonon-limited electrical resistivity", "method": {"name": "An attempt at harmonic phonons and their coupling to each spin's electrons by linear response in PBEsol, without spin–orbit coupling, and then at the Boltzmann equation with the spins held as they came out, whose result our own script scales to the converged plasma energies", "program": "dft"}, "notes": ["Magnons and disorder of the spins are left out. They add to the resistivity and mix the two spins' currents, the more so the nearer the ordering temperature is, which isn't calculated here.", "These numbers are for spins that are held in order, which can itself make directions differ. If the real crystal orders only below 300 K, or not at all, then at 300 K its current isn't polarised, and any disordered moments may scatter more than the phonons do.", "It's in PBEsol since the DFT code's linear response in r²SCAN doesn't take magnets.", "The remaining notes are on the crystal's structure and ground state.", "r²SCAN can give a metal moments that are too large, or that the real one lacks, and can choose the wrong order."], "caution": "Some of these results are doubtful; see the notes after them.", "structure": {"cell": {"a": 6.08}, "sites": [["Co", "8c", 0.25, 0.25, 0.25], ["Zr", "4a", 0, 0, 0], ["Al", "4b", 0.5, 0.5, 0.5]], "relaxed_in": "r²SCAN", "starting_structure": "a calculated one from the Materials Project"}, "values": {"resistivity_300K_microohm_cm": null}, "ground_state": {"method": "r²SCAN", "program": "dft", "energy_above_hull_meV_per_atom": 0, "magnetic_order": "antiferromagnetic"}, "notes_on_the_results": {"notes": ["No value is given. PBEsol loses or turns 100% of its moments, so the response would be of another state than the ground state's. Either state may be the real one.", "The run's numbers follow all the same. They may be far off.", "The DFT code relaxed the crystal again in PBEsol, starting from the ground state's magnetic order, where its volume is 4.1% smaller. The moments within its atoms' spheres are 51% below the ground state's, and its net moment is 0.98 μB per formula unit, against the ground state's 0.00. Linear response gave its harmonic phonons and their coupling to each spin's electrons, on a mesh that stands for a supercell 12 Å wide.", "With the spins held as they came out, the Boltzmann equation gives a perfect crystal 32.3 μΩ cm from phonons at 300 K, as the inverse of its mean conductivity. It is 31.7 in the plane of a and b, and 33.5 along c. The mean free path, weighted by the current, comes out at 21.4 nm, far over the 4.67 that λ_tr and the carriers' speeds give, so it isn't among the values. A few carriers with next to nowhere to scatter to probably swamp its mean, and may make the resistivity too low.", "Carriers, in PBEsol: those of the majority spin have a plasma energy of 3.23 eV and 0.35 states per eV per atom, with λ = 0.31 and λ_tr = 0.36. Those of the minority have a plasma energy of 0.15 eV and 0.010 states per eV per atom, in pockets too small for the mesh. λ_tr counts each collision by how much it turns the current.", "The current's spin polarisation isn't settled on the Fermi surface's mesh, and is left out.", "By Drude's formula, the resistivity is scaled from the plasma energies on the Fermi surface's mesh to the converged ones. On half as many points along each axis of that mesh, it differs by up to 4%. For any spin that carries much of the current, the full mesh's density of states is within 3% of the converged one. The phonons' own mesh wasn't refined. At q = (0.5, 0.5, 0), q = (0.5, 0.5, 0.5), q = (1, 0, 0) and q = (1, 0, 0.5) in the reciprocal axes of the cell that is given, where a distortion would double the magnetic cell, the phonons are merely interpolated, so an instability there could be missed.", "The remaining notes are on the crystal's structure and ground state.", "In its magnetic order, a distortion strains the crystal by up to 2.1%, which is averaged out in the structure that is given."], "on_the_method": {"known_error": "It leaves out magnons and disorder of the spins, and in our tests it gave 0.24 to 0.79 times the measured resistivities of seven magnets that are ordered at 300 K, and Fe's current a polarisation of 21%, against 77% measured in a film (arXiv:2412.20531). Those runs had passed the checks that this one failed."}}, "run_times": {"this_property": ["PBEsol single point, 2 runs (8 atoms, spin-polarised): 14 s (96 k-points) and 17 s (768 k-points) on 4 vCPUs (AMD EPYC).", "PBEsol relaxation (8 atoms, 360 k-points, spin-polarised, 5 steps): 19 s on 4 vCPUs (AMD EPYC).", "PBEsol DFPT electron–phonon coupling with its ground state and Boltzmann resistivity (8 atoms, 486 k-points, 18-point q-mesh, 9,216-point fine k- and q-mesh, spin-polarised): 16 min on 60 vCPUs (AMD EPYC).", "Together these used 16 vCPU-hours."]}}